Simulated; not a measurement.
{"formula": "BaCuSi2P3", "space_group": "P2_1/m", "property": "surface energy and band edges", "of": {"face": "(0 0 1)", "termination": "Ba, with 2 P at 1.57 Å beneath it as cut"}, "method": {"name": "r²SCAN on a slab, with HSE06 for the band edges that are marked so", "program": "dft", "known_error": "In our tests on ten faces, ionisation energies were on average 0.4 eV off in HSE06 and 0.8 in r²SCAN, and up to 1.1 and 1.7 too low (MgO), and seven faces' affinities 0.3 and 0.4 eV off on average, and up to 0.9 and 1.2; the surface energy is untested."}, "notes": ["The cut parts a slightly buckled plane of atoms, and a face that ends in the whole plane can have very different values.", "The cut breaks 17.2 Ba–P (3.38 to 3.56 Å) bonds per nm², for the two new faces together.", "The slab is bare and stoichiometric. A learned potential (PET-OMat) chose its cut and starting positions, from which r²SCAN relaxed it, with its middle held. A reconstruction may have been missed."], "structure": {"cell": {"a": 4.56, "b": 10.198, "c": 6.97, "beta": 109.24}, "sites": [["Ba", "2e", 0.2207, 0.25, 0.0088], ["Cu", "2e", 0.4138, 0.25, 0.5973], ["Si", "4f", 0.231, 0.559, 0.5274], ["P", "2e", 0.9147, 0.25, 0.3685], ["P", "4f", 0.3785, 0.5539, 0.2467]], "relaxed_in": "r²SCAN", "starting_structure": "a calculated one from the Open Quantum Materials Database", "slab": {"atoms": 42, "thickness_A": 19.7, "surface_cell": {"a": 4.56, "b": 10.2, "gamma": 90.0}}}, "values": {"surface_energy_J_per_m2": 0.63, "ionisation_energy_eV": 2.02, "electron_affinity_eV": 1.24, "ionisation_energy_hse06_eV": 2.19, "electron_affinity_hse06_eV": 1.06, "gap_at_face_eV": 0.77, "tensile_surface_stress_averaged_over_directions_N_per_m": -0.3, "outer_atoms_move_out_from_slab_middle_A": {"Ba": -0.51}}, "ground_state": {"method": "r²SCAN", "program": "dft", "energy_above_hull_meV_per_atom": 9, "magnetic_order": "none"}, "notes_on_the_results": {"notes": ["The remaining notes are on the crystal's structure and ground state.", "At its size, the gap in r²SCAN is typically 20 to 40% too narrow, by our tests, and can be under half the real one."]}, "run_times": {"this_property": ["The learned potential PET-OMat, first guess at the structure, which DFT may not use (14 atoms): 8 s on 4 vCPUs (Intel Xeon).", "The learned potential PET-OMat, screening and relaxations of candidate slabs, 3 runs (at most 128 atoms): from 54 s (1 face) to 4.8 min (13 faces) on 16 vCPUs (Intel Xeon), summing to 6.8 min.", "r²SCAN relaxation in a fixed cell, 6 runs (cell with vacuum): from 19 s (28 atoms, 15 k-points, 6 steps) to 65 s (84 atoms, 9 k-points, 5 steps) on 16 vCPUs (AMD EPYC), summing to 4.0 min.", "r²SCAN single point, 10 runs: from 11 s (14 atoms, 140 k-points) to 54 s (84 atoms, 9 k-points, cell with vacuum) on 16 vCPUs (AMD EPYC), summing to 4.8 min.", "r²SCAN single point, 3 runs: from 15 s (14 atoms, 99 k-points) to 61 s (28 atoms, 8 k-points, cell with vacuum) on 4 vCPUs, summing to 94 s.", "r²SCAN single point with band energies, 3 runs (cell with vacuum): from 44 s (42 atoms, 21 k-points, bands at 18 k-points) to 82 s (42 atoms, 35 k-points, bands at 29 k-points) on 16 vCPUs (AMD EPYC), summing to 3.4 min.", "r²SCAN single point with band energies, 2 runs (14 atoms, bands at 1 k-point): 12 s (48 k-points) and 14 s (81 k-points) on 4 vCPUs (AMD EPYC).", "HSE06 single point with band energies (14 atoms, 48 k-points, bands at 2 k-points): 27 s on 16 vCPUs (AMD EPYC).", "HSE06 single point, 3 runs (cell with vacuum): from 9.7 min (28 atoms, 8 k-points) to 91 min (56 atoms, 4 k-points) on 16 vCPUs (AMD EPYC), summing to 1.9 h.", "Together these used 36 vCPU-hours.", "These runs were for 3 cuts of its faces together."]}}